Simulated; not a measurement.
{"formula": "Fe3InSn2", "space_group": "P6/mmm", "property": "relaxed structure and formation energy", "method": {"name": "r²SCAN", "program": "dft", "known_error": "On magnetic metals in our tests, it missed measured formation enthalpies by 0.08 eV per atom and volumes by 2% on average. Its competing phases and elements may have used any of our builds. Put on one zero, their energies agreed within 0.13 meV per atom in nine of ten, but about one magnetic run in fifty ended in another state."}, "notes": ["A learned potential took the relaxation's first steps, and DFT finished it. No distortion of lower symmetry was looked for, except any that an order of spins or orbitals brings, so the crystal may be unstable against one.", "The values with spin–orbit coupling rest on a further run, with no atom moved and the spins started along c. All the others leave it out.", "The hull is built from a list of measured and predicted phases of these elements, in the same method. Most of those were relaxed by a learned potential and then loosely by DFT, which in a few left the potential's cell as it was.", "In our tests the cohesive energies of 22 transition metals missed by 0.4 eV per atom on average, and a compound carries its elements' errors in proportion.", "The states at the Fermi level are averaged over about 0.1 eV.", "Our list of phases has no other structure of this formula, so none was compared.", "r²SCAN puts the magnetic metals Cr, Fe and Co too low in energy beside many of their compounds, so one that has been made can seem unstable, most of all where that element is among its competing phases. In our tests, the formation energies of CoSb, Co₂P, Zr₂Co, HfCo₂, FeGe, FeSi and Cr₃Si lay about 0.1 to 0.2 eV per atom above measured ones, but those of Pt's alloys with Cr or Fe (CrPt₃, FePt, FePt₃ and Fe₃Pt) lay about as far below. r²SCAN puts grey tin, the reference for Sn, about 0.1 eV per atom too far below white tin, the metal (against the real difference in Mehl et al., arXiv:2010.07168). So a metal's formation energy can be about 0.1 eV too high for each Sn atom, as our fit to measured intermetallics also finds, with a wide scatter. That changes its energy above the hull only where elemental Sn is a competing phase.", "r²SCAN can give a metal moments that are too large, or that the real one lacks, and can choose the wrong order."], "values": {"formation_energy_eV_per_atom": 0.05, "energy_above_hull_meV_per_atom": 50, "cohesive_energy_eV_per_atom": 3.77, "band_gap_eV": 0.0, "states_at_fermi_level_per_eV_per_atom": 0.4, "unenhanced_sommerfeld_coefficient_mJ_per_K2_per_mol_of_atoms": 0.94, "density_g_per_cm3": 7.94, "volume_Å3_per_atom": 18.12, "magnetic_order": "antiferromagnetic", "kind_of_order_is_decided_in_this_method": true, "net_moment_μB_per_formula_unit": 0.0, "formation_energy_with_spin_orbit_eV_per_atom": 0.05, "band_gap_with_spin_orbit_eV": 0.0, "states_at_fermi_level_with_spin_orbit_per_eV_per_atom": 0.4, "dimensions_of_bonding": 3, "is_polar": false, "nearest_neighbours_Å": {"Fe–Fe": 2.66, "Fe–In": 2.66, "Fe–Sn": 2.7}, "neighbours": {"Fe": "4 Fe at 2.66 Å, 2 In at 2.66 Å and 4 Sn at 2.70 Å", "In": "6 Fe at 2.66 Å", "Sn": "6 Fe at 2.70 Å and 3 Sn at 3.07 Å"}, "shortest_distances_of_other_pairs_Å": {"In–Sn": 3.79}, "lowest_mixture_of_other_formulas": [{"formula": "Fe", "share_of_atoms": 0.5}, {"formula": "Sn", "share_of_atoms": 0.333}, {"formula": "In", "share_of_atoms": 0.167}], "energy_above_that_mixture_meV_per_atom": 50}, "structure": {"cell": {"a": 5.314, "c": 4.447}, "sites": [["Fe", "3f", 0.5, 0, 0], ["In", "1a", 0, 0, 0], ["Sn", "2d", "1/3", "2/3", 0.5]], "relaxed_in": "r²SCAN", "before_relaxation": {"source": "a calculated one, made by putting other elements into a structure from the Materials Project or the Crystallography Open Database and relaxing it with the learned potential PET-OMat", "space_group": "P6/mmm", "cell": {"a": 5.33, "c": 4.398}, "sites": [["Fe", "3f", 0.5, 0, 0], ["In", "1a", 0, 0, 0], ["Sn", "2d", "1/3", "2/3", 0.5]]}}, "notes_on_the_results": {"notes": ["The formation energy is relative to ferromagnetic bcc Fe, tetragonal In and grey Sn."]}, "run_times": {"relaxation_and_ground_state": ["r²SCAN single point, 3 runs (6 atoms, spin-polarised): from 7 s (150 k-points) to 18 s (1,200 k-points) on 4 vCPUs, summing to 37 s.", "r²SCAN relaxation, 2 runs (6 atoms, spin-polarised): 12 s (441 k-points, 5 steps) and 21 s (1,200 k-points, 4 steps) on 4 vCPUs (AMD EPYC).", "r²SCAN relaxation (6 atoms, 1,100 k-points, spin-polarised, 5 steps): 5 s on 16 vCPUs (AMD EPYC).", "r²SCAN single point, 5 runs (light settings): from 7 s (6 atoms, 392 k-points) to 12 s (12 atoms, 196 k-points, spin-polarised) on 4 vCPUs (AMD EPYC), summing to 49 s.", "r²SCAN single point, 7 runs (12 atoms, spin-polarised): from 9 s (196 k-points, light settings) to 23 s (600 k-points) on 16 vCPUs (AMD EPYC), summing to 89 s.", "r²SCAN relaxation, 2 runs (12 atoms, spin-polarised, 6 steps): 22 s (180 k-points) and 23 s (245 k-points) on 16 vCPUs (AMD EPYC).", "r²SCAN single point with band energies (12 atoms, 600 k-points, bands at 112 k-points, spin-polarised): 47 s on 4 vCPUs (AMD EPYC).", "r²SCAN single point with density of states (12 atoms, 144 k-points, 1,152-point k-mesh for the density of states, spin-polarised): 21 s on 4 vCPUs (AMD EPYC 9R45).", "r²SCAN+SOC single point with density of states (12 atoms, 144 k-points, 1,152-point k-mesh for the density of states): 2.5 min on 16 vCPUs (AMD EPYC).", "Together these used 89 vCPU-minutes."]}}